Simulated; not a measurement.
{"formula": "HfAu5", "space_group": "C2/m", "property": "Mössbauer parameters", "of": {"nucleus": "197Au"}, "method": {"name": "r²SCAN", "program": "dft", "known_error": "Those of linear gold(I) were 11 to 38% too small, and those of square-planar gold(III) up to 1.9 mm/s off, most of all where the measured one is near zero."}, "notes": ["Spin–orbit coupling is left out, which can move the gradients at and beside Hf and Au. In our tests it moved some heavy elements' by next to nothing, and Bi's in Bi₂Se₃ by over half.", "Where the asymmetry is near 1, the signs and Vzz's axis say little.", "The line was fitted to shifts from −1.47 to +2.45 mm/s, so one outside that range may be further off."], "structure": {"cell": {"a": 9.264, "b": 3.925, "c": 6.234, "beta": 107.13}, "sites": [["Hf", "2a", 0, 0, 0], ["Au", "2c", 0, 0, 0.5], ["Au", "4i", 0.3296, 0, 0.1627], ["Au", "4i", 0.3438, 0, 0.6743]], "relaxed_in": "r²SCAN", "starting_structure": "a calculated one from the Alexandria database"}, "values": {"sites": {"Au1": {"isomer_shift_mm_per_s": null, "quadrupole_splitting_mm_per_s": 0.57, "Vzz_1e21_V_per_m2": 4.81, "asymmetry": 0.86, "Vzz_axis": "at 90° to its shortest bond (to Au)"}, "Au2": {"isomer_shift_mm_per_s": null, "quadrupole_splitting_mm_per_s": -0.67, "Vzz_1e21_V_per_m2": -5.6, "asymmetry": 0.93, "Vzz_axis": "at 76° to its shortest bond (to Hf)"}, "Au3": {"isomer_shift_mm_per_s": null, "quadrupole_splitting_mm_per_s": -0.74, "Vzz_1e21_V_per_m2": -6.91, "asymmetry": 0.27, "Vzz_axis": "along a"}}}, "ground_state": {"method": "r²SCAN", "program": "dft", "energy_above_hull_meV_per_atom": 64, "magnetic_order": "none"}, "notes_on_the_results": {"notes": ["The parameters are for atoms at rest. Velocities are for the γ ray of 77.3 keV. The splitting has the sign of eQVzz, for the ground level's tabulated quadrupole moment Q of +547 mb (Stone, IAEA, INDC(NDS)-0833, 2021). A site's number counts its element's sites in the structure's order.", "At Au1 the isomer shift comes out as +0.53 mm/s.", "At Au2 the isomer shift comes out as +2.52 mm/s.", "At Au3 the isomer shift comes out as +1.69 mm/s.", "By Löwdin's projections in the DFT code, Au1's d orbitals hold 9.73 electrons, and dxy + dx²−y² − (dxz + dyz)/2 − dz² is −0.01, with z along the axis of Vzz; Au2's d orbitals hold 9.63 electrons, and dxy + dx²−y² − (dxz + dyz)/2 − dz² is −0.01, with z along the axis of Vzz; Au3's d orbitals hold 9.67 electrons, and dxy + dx²−y² − (dxz + dyz)/2 − dz² is −0.04, with z along the axis of Vzz. These counts move charge from anions to cations, so they compare only between sites with like neighbours, and to about 0.03 electron. A positive imbalance makes Vzz more positive, but uneven p orbitals, which aren't counted, often outweigh it.", "The isomer shift is against a source in Pt, from the density at the nucleus by a straight line that is fitted to the measured shifts of 12 sites. It misses those by nearly a fifth of their range, so the shift isn't given as a value."]}, "run_times": {"this_property": ["r²SCAN single point with electric field gradients (6 atoms, 4,032 k-points): 85 s on 16 vCPUs (Intel Xeon).", "r²SCAN single point with electric field gradients on a coarser k-mesh as a check (6 atoms, 1,920 k-points): 91 s on 4 vCPUs (Intel Xeon).", "r²SCAN single point (6 atoms, 972 k-points): 16 s on 16 vCPUs (AMD EPYC).", "Together these used 33 vCPU-minutes."]}}